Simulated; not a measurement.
{"material": "amorphous Ta₀.₉La₀.₁O₁.₇₅N₀.₄₄ on 4H-SiC", "family": "amorphous insulators on GaN and silicon carbide", "design": {"channel": "4H-SiC", "host": "Ta", "guest": "La", "share": 0.1, "nitrogen": 0.2}, "what": "one cell of amorphous Ta₀.₉La₀.₁O₁.₇₅N₀.₄₄", "formula": "La3Ta28N13O55", "method": "Quenched from the melt with the learned potential PET-MAD, which also gave the vibrations, and relaxed with its cell in r²SCAN (our DFT code). The gap with vibrations is from one snapshot, so its difference from the gap at rest is noisy. A gap is at Γ. It passes over one filled level for every 20 anions, and up to as many empty ones that are spread over fewer than ten atoms. The optical permittivity is from r²SCAN in VASP.", "check_against_measurements": {"summary": "Barriers for holes were compared with 18 photoemission values from three groups, mostly of simple oxides on GaN. A change of insulator within one group's values was 0.63 eV off, against 1.03 eV for predicting no change, but among the metal oxides alone it was hardly better than predicting no change. Barriers for electrons failed the same check (1.6 eV off, no better than no change), and oxynitrides, the interface's own dipole and the other properties are unchecked.", "properties": {"barrier for holes": {"bar": "missed, with an error in a change of 0.63 eV, where 0.5 was allowed and predicting no change gives 1.03", "least_change_taken_as_resolved": "0.65 eV"}}, "failed": {"barrier for electrons": "an error in a change of 1.63 eV, against a bar of 0.50 and 1.60 for predicting no change"}}, "known_limit": "Against 12 measured cases on GaN and SiC, ten of this method's conduction edges were within about 0.8 eV, as often high as low. MgO's was about 3 eV too low, and that of an oxide of Al and Ti 1.5 eV too high. So a change in the barrier for electrons between insulators was no better than predicting none.", "caveats": ["By our own rule, a cell is partly crystallised if its cations' strongest Bragg peak is over half a perfect crystal's. Glassy ones have 0.15 to 0.4 of it, and some lie between.", "The hybrid's gaps of these glasses can miss those of real films by about 2 eV either way. Silica's is 9.9 eV against a measured 8.9 (Afanas'ev and Stesmans, 2000), and MgO's barriers on GaN are 2.3 eV for holes and 0.1 for electrons, against a measured 1.2 and 2.8 (Supardan and colleagues, 2019)."], "quench_ps": 13.8, "partly_crystallised": false, "density_g_cm3": 7.307, "optical_permittivity_zz": 4.632, "gap_ev": {"r2scan": 3.241, "hse06": 4.099, "dielectric_dependent_pbe0": 4.579, "dielectric_dependent_pbe0_with_vibrations": 4.359}, "cations": {"La": {"anions_around": 6.333, "median_bond_angstrom": 2.504}, "Ta": {"anions_around": 5.429, "median_bond_angstrom": 1.969}}, "largest_force_left_ev_angstrom": 0.054, "structure_from_learned_potential": {"lattice_angstrom": [[11.412, 0.0, 0.0], [0.0, 11.412, 0.0], [0.0, 0.0, 11.412]], "sites_fractional": [["La", 0.7863, 0.5476, 0.422], ["Ta", 0.5191, 0.7156, 0.4108], ["La", 0.7197, 0.1538, 0.8111], ["Ta", 0.3716, 0.2817, 0.4913], ["Ta", 0.398, 0.122, 0.0901], ["O", 0.2966, 0.0638, 0.9889], ["O", 0.9331, 0.9141, 0.6711], ["Ta", 0.4849, 0.6409, 0.8764], ["O", 0.5543, 0.2607, 0.8232], ["O", 0.1593, 0.6781, 0.9272], ["O", 0.5572, 0.3207, 0.2418], ["N", 0.3824, 0.6276, 0.4586], ["O", 0.9073, 0.7808, 0.999], ["Ta", 0.1163, 0.5629, 0.2842], ["O", 0.2224, 0.3312, 0.602], ["O", 0.3643, 0.5509, 0.9731], ["O", 0.2574, 0.5062, 0.1717], ["O", 0.8687, 0.5859, 0.5999], ["O", 0.4436, 0.4025, 0.5755], ["N", 0.3047, 0.6969, 0.6529], ["O", 0.1687, 0.9866, 0.2997], ["O", 0.9245, 0.9549, 0.4029], ["Ta", 0.1357, 0.2442, 0.2308], ["O", 0.2561, 0.8099, 0.1235], ["Ta", 0.237, 0.7225, 0.495], ["N", 0.9575, 0.6157, 0.306], ["Ta", 0.1668, 0.3395, 0.77], ["Ta", 0.6227, 0.6771, 0.1501], ["O", 0.7416, 0.3413, 0.4075], ["O", 0.0007, 0.8253, 0.2003], ["O", 0.5517, 0.0791, 0.0292], ["O", 0.0939, 0.0479, 0.5522], ["O", 0.5752, 0.4967, 0.905], ["O", 0.386, 0.0069, 0.2095], ["N", 0.2864, 0.8801, 0.4601], ["Ta", 0.426, 0.4042, 0.1988], ["Ta", 0.0051, 0.6254, 0.6689], ["O", 0.8606, 0.194, 0.964], ["O", 0.202, 0.712, 0.3176], ["N", 0.5303, 0.6972, 0.7223], ["Ta", 0.4475, 0.5749, 0.6152], ["O", 0.448, 0.7794, 0.2709], ["O", 0.7333, 0.7984, 0.781], ["O", 0.8985, 0.1249, 0.6404], ["Ta", 0.2031, 0.5491, 0.0063], ["Ta", 0.6879, 0.9951, 0.0977], ["Ta", 0.6226, 0.8486, 0.661], ["O", 0.749, 0.8359, 0.537], ["Ta", 0.8696, 0.8525, 0.8573], ["O", 0.0888, 0.258, 0.0676], ["N", 0.0838, 0.1938, 0.8036], ["Ta", 0.4628, 0.3749, 0.8795], ["O", 0.3692, 0.3861, 0.3552], ["O", 0.5724, 0.7147, 0.9933], ["O", 0.6554, 0.1068, 0.2268], ["O", 0.3646, 0.7832, 0.8843], ["O", 0.5123, 0.5463, 0.1809], ["Ta", 0.301, 0.8646, 0.2637], ["Ta", 0.8331, 0.9767, 0.5426], ["O", 0.6597, 0.683, 0.3225], ["N", 0.9654, 0.3483, 0.516], ["N", 0.9834, 0.9893, 0.8724], ["O", 0.0823, 0.4835, 0.7074], ["O", 0.5319, 0.8391, 0.5118], ["O", 0.9645, 0.7212, 0.7931], ["Ta", 0.9837, 0.9855, 0.2456], ["Ta", 0.0122, 0.1479, 0.9667], ["Ta", 0.83, 0.2518, 0.5472], ["O", 0.6973, 0.002, 0.6719], ["O", 0.1554, 0.533, 0.4538], ["N", 0.7504, 0.1169, 0.4605], ["O", 0.0779, 0.724, 0.5598], ["O", 0.5077, 0.2022, 0.4351], ["N", 0.0881, 0.3895, 0.2903], ["N", 0.7716, 0.6193, 0.1291], ["O", 0.4816, 0.9313, 0.7142], ["O", 0.7513, 0.9663, 0.9443], ["O", 0.0073, 0.153, 0.2791], ["Ta", 0.6497, 0.2081, 0.3542], ["Ta", 0.0596, 0.0301, 0.7236], ["La", 0.1595, 0.8781, 0.9673], ["O", 0.4373, 0.3178, 0.0383], ["N", 0.2097, 0.2204, 0.4006], ["O", 0.8406, 0.0024, 0.1688], ["O", 0.3164, 0.3028, 0.8182], ["O", 0.6443, 0.8534, 0.1549], ["N", 0.2, 0.9371, 0.752], ["O", 0.4065, 0.5063, 0.7678], ["Ta", 0.342, 0.8416, 0.7344], ["Ta", 0.9273, 0.6812, 0.1482], ["O", 0.3401, 0.1205, 0.5548], ["Ta", 0.2238, 0.0489, 0.4622], ["O", 0.0579, 0.5821, 0.1091], ["Ta", 0.1164, 0.3668, 0.4659], ["O", 0.3058, 0.2379, 0.183], ["O", 0.0572, 0.0317, 0.0857], ["O", 0.7448, 0.306, 0.6681], ["O", 0.1492, 0.4253, 0.9153], ["O", 0.5935, 0.5962, 0.5213]]}, "structure_after_r2scan": {"lattice_angstrom": [[11.448, 0.094, -0.054], [0.094, 11.03, -0.058], [-0.054, -0.058, 11.78]], "sites_fractional": [["La", 0.7946, 0.5583, 0.4314], ["Ta", 0.5183, 0.7223, 0.4155], ["La", 0.7404, 0.1646, 0.8035], ["Ta", 0.3702, 0.2833, 0.4874], ["Ta", 0.3939, 0.1226, 0.0871], ["O", 0.2924, 0.0663, 0.9853], ["O", 0.95, 0.9148, 0.6445], ["Ta", 0.4856, 0.6407, 0.8813], ["O", 0.5605, 0.2489, 0.8349], ["O", 0.1523, 0.6726, 0.933], ["O", 0.5524, 0.313, 0.2392], ["N", 0.3902, 0.6254, 0.4594], ["O", 0.8878, 0.7698, 0.007], ["Ta", 0.1155, 0.5633, 0.2781], ["O", 0.2168, 0.33, 0.5973], ["O", 0.3579, 0.5415, 0.9622], ["O", 0.2541, 0.502, 0.1669], ["O", 0.8728, 0.6024, 0.6065], ["O", 0.4392, 0.4046, 0.5743], ["N", 0.3146, 0.6959, 0.6477], ["O", 0.1616, 0.9858, 0.2981], ["O", 0.9235, 0.9545, 0.395], ["Ta", 0.1342, 0.2433, 0.2314], ["O", 0.2529, 0.8014, 0.1244], ["Ta", 0.2399, 0.717, 0.4917], ["N", 0.9581, 0.6183, 0.3034], ["Ta", 0.169, 0.3381, 0.7642], ["Ta", 0.6204, 0.6663, 0.1543], ["O", 0.7344, 0.349, 0.4078], ["O", 0.9908, 0.82, 0.1944], ["O", 0.5455, 0.069, 0.0397], ["O", 0.1009, 0.0661, 0.56], ["O", 0.5757, 0.4906, 0.9185], ["O", 0.3747, 0.0081, 0.2058], ["N", 0.283, 0.8782, 0.4538], ["Ta", 0.4185, 0.3978, 0.2004], ["Ta", 0.008, 0.6378, 0.6769], ["O", 0.8729, 0.2066, 0.9587], ["O", 0.2052, 0.7097, 0.3186], ["N", 0.5318, 0.7052, 0.7342], ["Ta", 0.4562, 0.5798, 0.6188], ["O", 0.4472, 0.7864, 0.2787], ["O", 0.7395, 0.8003, 0.7795], ["O", 0.8956, 0.1329, 0.6349], ["Ta", 0.2002, 0.5388, 0.0056], ["Ta", 0.6868, 0.9932, 0.1039], ["Ta", 0.6266, 0.853, 0.6629], ["O", 0.7479, 0.8335, 0.5342], ["Ta", 0.8618, 0.8534, 0.8751], ["O", 0.0946, 0.2587, 0.0711], ["N", 0.0872, 0.1913, 0.8033], ["Ta", 0.4652, 0.3683, 0.8845], ["O", 0.369, 0.3885, 0.354], ["O", 0.5656, 0.7123, 0.003], ["O", 0.6492, 0.0962, 0.2351], ["O", 0.3609, 0.7806, 0.883], ["O", 0.5018, 0.5431, 0.176], ["Ta", 0.2957, 0.8644, 0.2598], ["Ta", 0.8369, 0.9748, 0.5352], ["O", 0.6502, 0.6705, 0.3237], ["N", 0.9576, 0.3615, 0.5087], ["N", 0.9808, 0.9869, 0.8648], ["O", 0.083, 0.4882, 0.7091], ["O", 0.5272, 0.8462, 0.5218], ["O", 0.9694, 0.7347, 0.8014], ["Ta", 0.9818, 0.9839, 0.2417], ["Ta", 0.0205, 0.1503, 0.9643], ["Ta", 0.8253, 0.2601, 0.5441], ["O", 0.707, 0.0047, 0.6709], ["O", 0.1564, 0.5358, 0.4477], ["N", 0.7504, 0.1195, 0.4598], ["O", 0.0902, 0.7248, 0.5692], ["O", 0.5084, 0.2042, 0.4349], ["N", 0.0827, 0.3897, 0.2939], ["N", 0.7661, 0.5971, 0.1337], ["O", 0.4887, 0.9403, 0.7209], ["O", 0.7491, 0.9734, 0.9503], ["O", 0.0028, 0.1577, 0.274], ["Ta", 0.6474, 0.2089, 0.3548], ["Ta", 0.0625, 0.023, 0.7201], ["La", 0.1697, 0.8777, 0.9621], ["O", 0.4321, 0.3088, 0.0378], ["N", 0.2085, 0.2213, 0.3974], ["O", 0.841, 0.014, 0.1646], ["O", 0.3207, 0.3063, 0.8099], ["O", 0.6584, 0.8435, 0.1599], ["N", 0.2046, 0.9311, 0.7492], ["O", 0.4282, 0.5046, 0.7672], ["Ta", 0.3537, 0.8407, 0.7349], ["Ta", 0.9183, 0.6682, 0.1471], ["O", 0.3421, 0.1181, 0.5462], ["Ta", 0.2201, 0.0502, 0.4616], ["O", 0.0526, 0.5707, 0.1091], ["Ta", 0.111, 0.3692, 0.4651], ["O", 0.3054, 0.241, 0.1855], ["O", 0.0549, 0.0263, 0.0803], ["O", 0.7402, 0.3183, 0.6619], ["O", 0.1449, 0.4173, 0.91], ["O", 0.5996, 0.6069, 0.5316]]}, "run_times": ["r²SCAN and HSE06 on the channel's crystal in our DFT code (8 atoms): 8 s on 16 vCPUs (Intel Xeon).", "melt, quench and vibrations of the glass with PET-MAD, 6 runs (99 atoms): 1,148 to 2,768 s each on 4 vCPUs (AMD EPYC, Intel Xeon).", "r²SCAN relaxation of the glass in our DFT code, 6 runs (99 atoms): 206 to 653 s each on 16 vCPUs (AMD EPYC, Intel Xeon).", "levels of the glass in our DFT code, once with HSE06 and twice with dielectric-dependent PBE0, 6 runs (99 atoms): 255 to 843 s each on 16 vCPUs (AMD EPYC).", "melt and quench of the insulator on the channel with PET-MAD, 10 runs (271 atoms): 678 to 1,965 s each on 16 vCPUs (AMD EPYC, Intel Xeon).", "r²SCAN relaxation of the stack in our DFT code, 10 runs (367 atoms): 216 to 543 s each on 16 vCPUs (AMD EPYC, Intel Xeon)."]}